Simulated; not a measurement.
{"formula": "Li3B7O12", "space_group": "P-1", "property": "Seebeck coefficient against doping and temperature", "of": {"carriers": "electrons"}, "method": {"name": "Boltzmann equation at a constant relaxation time, on r²SCAN's bands with spin–orbit coupling", "program": "The DFT code and BoltzTraP2 26.3.1", "known_error": "In our only tests with gaps over 1 eV in r²SCAN, on three oxides and TiCoSb, whose gaps reach 2.2 eV, it fell short of all 14 measured coefficients, typically by a third. Our checks add no k-points between the lines that a note describes, so a value can occasionally be off by several times what they show, above all where many bands cross near an edge, as in a supercell."}, "notes": ["Each mass is that of one parabolic band with as many electrons and the same conductivity or Seebeck coefficient.", "The values without an axis are for grains of all orientations side by side. In so low a symmetry the axes are the conductivity's principal ones, which are found anew at each doping and temperature.", "While one sign of carrier conducts, the coefficient depends on how the relaxation time changes with energy, and not on its length. The second set of values has scattering in proportion to the density of states, which in doped crystals missed measurements by more, nearly always falling short, and sometimes had the wrong sign.", "The highest power factor is sought among the dopings of 10¹⁷ to 10²¹ per cm³ that give the coefficient the carriers' own sign, and leave the Fermi level within 0.5 eV of the gap.", "Doping only moves the Fermi level in the static crystal's bands, which is crude at 10²¹ per cm³. Phonon drag and polarons are left out, and whether the crystal can be so doped or so heated isn't calculated.", "The remaining notes are on the crystal's structure and ground state.", "The gap in r²SCAN is typically 20 to 30% too narrow, by our tests."], "values": {"net_doping_per_cm3": [1e+18, 1e+19, 1e+20, 1e+21], "seebeck_coefficient_microvolt_per_K": {"300 K": [-454, -260, -97, -22], "600 K": [-545, -348, -164, -42], "900 K": [-598, -400, -210, -59]}, "seebeck_coefficient_with_scattering_by_density_of_states_microvolt_per_K": {"300 K": [-408, -216, -65, -3], "600 K": [-495, -299, -120, -12], "900 K": [-544, -347, -158, -21]}, "seebeck_coefficient_by_axis_microvolt_per_K": {"best conducting": {"300 K": [-455, -261, -98, -28], "600 K": [-548, -351, -168, -50], "900 K": [-603, -406, -216, -66]}, "second": {"300 K": [-454, -259, -97, -28], "600 K": [-544, -347, -164, -52], "900 K": [-600, -402, -213, -71]}, "third": {"300 K": [-454, -259, -95, 0], "600 K": [-541, -344, -158, -8], "900 K": [-586, -389, -195, -19]}}, "conductivity_over_relaxation_time_1e18_per_ohm_m_s": {"300 K": [0.038, 0.38, 3.6, 27], "600 K": [0.036, 0.36, 3.5, 26], "900 K": [0.034, 0.34, 3.3, 25]}, "conductivity_over_relaxation_time_by_axis_1e18_per_ohm_m_s": {"best conducting": {"300 K": [0.047, 0.47, 4.6, 39], "600 K": [0.046, 0.46, 4.5, 38], "900 K": [0.044, 0.44, 4.3, 36]}, "second": {"300 K": [0.034, 0.34, 3.3, 26], "600 K": [0.033, 0.33, 3.2, 26], "900 K": [0.031, 0.31, 3.0, 25]}, "third": {"300 K": [0.032, 0.32, 3.0, 16], "600 K": [0.03, 0.3, 2.9, 15], "900 K": [0.027, 0.27, 2.6, 14]}}, "fermi_level_above_the_conduction_band_bottom_eV": {"300 K": [-0.07, -0.01, 0.1, 0.42], "600 K": [-0.2, -0.08, 0.08, 0.41], "900 K": [-0.35, -0.17, 0.04, 0.4]}, "conductivity_mass_in_electron_masses": {"300 K": [0.75, 0.75, 0.78, 1.0], "600 K": [0.78, 0.78, 0.81, 1.1], "900 K": [0.83, 0.83, 0.85, 1.1]}, "seebeck_mass_in_electron_masses": {"300 K": [0.74, 0.74, 0.75, 0.73], "600 K": [0.75, 0.75, 0.75, 0.71], "900 K": [0.75, 0.75, 0.75, 0.66]}, "highest_power_factor_over_relaxation_time_1e10_W_per_m_K2_s": {"300 K": 3.6, "600 K": 9.6, "900 K": 16}, "doping_at_that_power_factor_per_cm3": {"300 K": 6e+19, "600 K": 1e+20, "900 K": 2e+20}, "seebeck_coefficient_at_that_power_factor_microvolt_per_K": {"300 K": -131, "600 K": -140, "900 K": -150}, "gap_of_these_bands_eV": 6.23}, "structure": {"cell": {"a": 6.492, "b": 7.845, "c": 8.52, "alpha": 91.9, "beta": 104.94, "gamma": 99.4}, "sites": [["Li", "2i", 0.0153, 0.3063, 0.1858], ["Li", "2i", 0.2181, 0.8006, 0.5301], ["Li", "2i", 0.4859, 0.9238, 0.1929], ["B", "2i", 0.0435, 0.7096, 0.1866], ["B", "2i", 0.0935, 0.0362, 0.7021], ["B", "2i", 0.2146, 0.137, 0.9944], ["B", "2i", 0.2494, 0.1322, 0.4632], ["B", "2i", 0.2665, 0.504, 0.7724], ["B", "2i", 0.3862, 0.5735, 0.2122], ["B", "2i", 0.4419, 0.275, 0.2762], ["O", "2i", 0.0358, 0.8293, 0.3176], ["O", "2i", 0.0509, 0.1364, 0.3542], ["O", "2i", 0.0594, 0.2385, 0.9742], ["O", "2i", 0.0643, 0.4676, 0.7921], ["O", "2i", 0.2253, 0.0284, 0.8687], ["O", "2i", 0.2614, 0.056, 0.6074], ["O", "2i", 0.2718, 0.7049, 0.1904], ["O", "2i", 0.3166, 0.4147, 0.2565], ["O", "2i", 0.3275, 0.6587, 0.7129], ["O", "2i", 0.3604, 0.1362, 0.1425], ["O", "2i", 0.4089, 0.3898, 0.8137], ["O", "2i", 0.4401, 0.1988, 0.4305]], "relaxed_in": "r²SCAN", "starting_structure": "a measured one from the Crystallography Open Database"}, "ground_state": {"method": "r²SCAN", "program": "dft", "energy_above_hull_meV_per_atom": 0, "magnetic_order": "none"}, "notes_on_the_results": {"notes": ["The bands have a gap of 6.23 eV, against a gap of 6.23 eV without spin–orbit coupling.", "Within 0.3 eV of their bottom, the conduction bands have minima at Γ (one valley).", "The sums count the calculated bands' states within 1.2 eV of the band edges, with BoltzTraP2's limit on the Fermi function's argument (fd._FD_XMAX) set to 60. For the second set, our script finds the mean squared velocity at each energy in bins of 0.005 meV, on up to eight randomly shifted k-meshes.", "BoltzTraP2 interpolated the bands from 1,332 k-points that symmetry leaves distinct, and misses further points near the edges by about 1 meV. The crystal's lattice planes lie up to 8.2 Å apart, so each k-point near a band edge was put on a line of 16 across the zone, at right angles to those planes. As a check, the sums were repeated with lines of half as many, and with a Fourier series that is smoother from one line to the next, each time with other random shifts. That changes the given tables of Seebeck coefficients and conductivities by 1% or less, with a coefficient's size taken as at least 86 μV/K and at most 500."]}, "run_times": {"this_property": ["r²SCAN+SOC single point with band energies, 9 runs (44 atoms, 24 k-points): from 7.3 min (bands at 43 k-points) to 40 min (bands at 194 k-points) on 16 vCPUs, summing to 2.9 h.", "BoltzTraP2, band interpolation and Boltzmann transport, 3 runs (44 atoms, 16 bands): from 23 s (668 irreducible k-points) to 27 s (1,332 irreducible k-points) on 4 vCPUs (AMD EPYC), summing to 75 s.", "BoltzTraP2, band interpolation and search for valleys (44 atoms, 16 bands, 176 irreducible k-points): 2 s on 4 vCPUs (Intel Xeon).", "Together these used 47 vCPU-hours."]}}